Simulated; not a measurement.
{"material": "amorphous SiO₂/largely crystalline HfO₂ with an oxide layer of 50% B and 50% Lu", "family": "dipole layers between amorphous silica and largely crystalline hafnia", "design": {"dopant": "B", "codopant": "Lu", "share": 50}, "added_cations_1e14_per_cm2": {"B": 3.63, "Lu": 3.63}, "method": "Learned potentials made this structure. NEP89 quenched the two films, and PET-MAD relaxed them, and then, with every mass set to 25 u, melted the middle of the stack at 5000 K, held it at 3200 K for 4.5 ps, cooled it to 1400 K in 9 ps and then to 100 K, and relaxed it. r²SCAN at 500 eV (PAW, Γ point, dipole correction) then relaxed it for up to 12 steps, towards 0.12 eV/Å. Atoms tagged 0 stayed where the potentials put them, and those tagged 2 moved as one body. The undoped stacks' and crystalline oxides' values were calculated beforehand in the DFT code, with the same PAW files. A threshold shift is the vacuum step of a blank, which is the same stack with a layer of HfO₂, less this stack's.", "check_against_measurements": "This method missed its check: for six elements, differences between mean shifts were 0.32 V off, where 0.25 was allowed and predicting no change gives 0.44. That supports a large change's direction, and not its size. The other quantities are unchecked. No measured shift was compared for B. No measured shift was compared for Lu.", "limits": "There is no silicon channel, gate metal or fixed charge, and the layer was put at the interface by hand. The potentials have no explicit long-range electrostatics. PET-MAD's energies favour large dipoles more than r²SCAN's do, so it probably exaggerates differences between layers. The slab's free faces can set its gap. The melt's height is fixed by an assumed volume for each oxide, which the added thickness mostly repeats.", "note": "This is one small glass. Its step scatters from glass to glass by 0.6 to 1.2 V, depending on the layer, so only the mean of many is a prediction. A state's shares are as the DFT code divides it among the atoms, and another division would give other shares.", "zero_of_the_shifts": "The blank only adds HfO₂ to HfO₂, which should shift nothing, yet its vacuum step lies 0.26 ± 0.05 V from that of the stack with no layer, for an unknown cause. So the zero of these shifts is unsure by about that much, and those from the blank were mostly more negative than the measured ones. This layer's mean shift is negative from the blank and positive from the stack with no layer, so the calculation doesn't show which way it moves a threshold.", "threshold_shift_of_all_cells_V": {"mean": -0.141, "standard_error": 0.079, "cells": 125, "mean_from_the_stack_with_no_layer": 0.133}, "r2SCAN": {"vacuum_step_hafnia_less_silica_eV": -1.786, "slab_gap_eV": 2.74, "highest_filled_state_shares": {"O": 0.94, "Si": 0.02, "Hf": 0.0, "B": 0.0, "Lu": 0.03}, "lowest_empty_state_shares": {"O": 0.4, "Si": 0.0, "Hf": 0.6, "B": 0.0, "Lu": 0.0}, "threshold_shift_V": 0.168, "largest_force_left_eV_per_angstrom": 0.03, "dopants": {"B": {"effective_coordination_number": 3.18, "oxygen_bond_angstrom": 1.4, "share_of_its_oxygens_on_Si": 0.33, "share_of_its_oxygens_on_Hf": 0.58}, "Lu": {"effective_coordination_number": 4.7, "oxygen_bond_angstrom": 2.208, "share_of_its_oxygens_on_Si": 0.62, "share_of_its_oxygens_on_Hf": 0.38}}, "Si_O_Si_bridges": 38, "oxygens_on_one_Si": 20, "O_O_bonds": 0}, "structure_from_the_learned_potentials": {"cell_angstrom": [10.5, 10.5, 29.0], "elements": "O O O O O O Si Si O Si Si O Si Si O O O Si O O O O O Si O Si O O O O O O Si O O Si Si Si O Si O O O O Si O O O Si O O Si Si Si O Si O O O Si O Si O O O Si O O O Si O O O Hf O Hf O O Hf O O O O O Hf Hf O O O O O O Hf O Hf O O O O Hf O O O O O O Hf Hf Hf Hf O O Hf O O O Hf Hf O O O Hf O O O Hf Hf Hf O Hf O O O Hf Hf O O Hf O O O O O Hf B O O O O Lu O O O O B Lu Lu B B O O O Lu O", "tags": "01001011010111000000111110000110010111011001010100001110001000111111111121122112221212221211211211112221111212112222212221212222212112111211211111111111111111111111", "positions_angstrom": [[6.141, 8.973, 7.491], [0.154, 1.829, 15.235], [9.391, 1.949, 9.251], [10.166, 5.298, 6.445], [0.653, 7.785, 10.162], [6.963, 2.756, 8.603], [8.352, 3.206, 9.347], [9.472, 7.243, 14.192], [1.742, 6.793, 5.673], [4.481, 10.392, 10.558], [8.683, 5.002, 7.051], [8.651, 0.272, 11.346], [0.422, 0.508, 14.286], [4.234, 6.752, 16.087], [5.403, 3.307, 6.645], [3.148, 7.397, 7.849], [1.824, 9.548, 8.174], [3.17, 6.574, 6.445], [3.683, 3.306, 8.623], [4.172, 9.455, 9.24], [5.74, 9.738, 11.275], [9.462, 0.067, 13.796], [9.989, 5.653, 11.137], [3.899, 2.841, 10.172], [4.562, 7.021, 10.287], [0.199, 6.823, 6.195], [8.494, 9.266, 6.767], [4.538, 7.1, 5.716], [6.724, 8.22, 5.195], [4.762, 1.458, 10.14], [1.589, 3.953, 14.852], [7.877, 6.436, 6.829], [0.592, 8.653, 8.761], [2.614, 2.461, 11.126], [10.077, 9.801, 9.244], [9.034, 0.4, 9.769], [9.93, 7.292, 11.172], [4.226, 1.551, 14.898], [7.638, 0.006, 9.005], [9.309, 4.375, 11.838], [3.971, 2.907, 15.743], [3.407, 5.007, 6.696], [8.854, 4.558, 8.624], [10.194, 7.678, 12.8], [5.357, 8.448, 6.134], [10.395, 3.4, 12.549], [4.016, 9.436, 6.476], [3.573, 1.587, 13.468], [8.147, 7.855, 5.985], [7.968, 3.675, 6.365], [6.979, 1.038, 6.658], [7.304, 10.127, 7.478], [2.574, 1.245, 12.217], [5.188, 5.565, 10.227], [7.59, 1.979, 12.916], [4.506, 4.257, 7.612], [0.11, 7.644, 7.597], [5.345, 5.358, 8.525], [5.84, 1.326, 14.849], [3.329, 9.028, 7.924], [9.567, 7.525, 5.217], [6.842, 2.643, 6.993], [8.254, 3.601, 10.883], [7.088, 10.098, 13.804], [3.136, 10.423, 11.481], [8.188, 0.477, 12.893], [4.583, 4.161, 10.836], [9.508, 7.839, 15.763], [6.489, 5.887, 11.214], [2.688, 3.961, 15.982], [8.507, 7.856, 10.711], [1.176, 0.913, 12.909], [10.375, 3.612, 23.803], [1.701, 3.994, 19.396], [0.256, 5.199, 20.152], [10.374, 10.302, 22.277], [5.124, 9.184, 21.99], [6.943, 5.395, 20.15], [5.13, 5.928, 19.35], [5.123, 6.462, 21.791], [5.124, 3.932, 21.981], [6.872, 3.613, 23.8], [7.082, 2.459, 19.762], [8.624, 9.187, 21.984], [4.988, 9.146, 19.629], [6.874, 5.051, 22.271], [10.376, 6.418, 23.742], [10.372, 1.169, 23.754], [6.389, 7.716, 19.548], [1.623, 9.182, 21.986], [10.264, 7.918, 20.065], [3.248, 5.171, 20.076], [1.623, 7.71, 23.374], [3.071, 2.392, 19.675], [5.171, 2.288, 19.339], [8.625, 3.937, 21.988], [7.862, 7.29, 14.007], [3.572, 5.288, 16.072], [8.498, 4.784, 13.19], [2.371, 9.547, 16.756], [5.131, 1.211, 21.793], [8.624, 6.464, 21.788], [3.371, 8.858, 23.805], [7.164, 5.392, 15.866], [3.034, 7.815, 16.141], [3.488, 10.384, 20.22], [10.036, 3.797, 14.466], [1.624, 2.463, 23.379], [8.272, 0.94, 19.603], [5.123, 7.711, 23.377], [5.256, 4.024, 18.391], [6.596, 10.389, 20.126], [10.376, 5.049, 22.271], [3.374, 6.415, 23.746], [1.628, 6.459, 21.788], [10.372, 8.859, 23.801], [3.374, 10.296, 22.276], [1.702, 7.191, 19.689], [6.873, 6.419, 23.745], [6.874, 8.86, 23.803], [8.625, 1.217, 21.793], [1.766, 0.734, 19.55], [1.626, 3.93, 21.984], [6.177, 9.874, 16.067], [3.375, 3.61, 23.802], [3.375, 5.048, 22.272], [8.623, 7.714, 23.373], [5.125, 2.465, 23.375], [3.376, 1.168, 23.746], [0.023, 2.229, 17.257], [1.62, 1.21, 21.796], [8.58, 6.547, 17.921], [5.202, 6.75, 17.44], [6.874, 10.302, 22.278], [10.163, 6.096, 16.826], [9.902, 4.099, 16.726], [8.62, 9.183, 19.055], [8.624, 2.464, 23.38], [1.269, 6.259, 18.001], [5.461, 1.25, 17.636], [6.878, 1.17, 23.754], [1.573, 0.863, 17.566], [3.727, 7.579, 19.728], [8.222, 7.009, 19.782], [7.273, 2.828, 13.944], [8.877, 1.342, 17.782], [0.419, 2.392, 19.34], [1.96, 3.615, 17.414], [8.12, 2.868, 15.057], [6.549, 5.687, 13.438], [5.268, 6.987, 14.867], [4.461, 9.585, 17.761], [10.245, 5.849, 14.734], [1.702, 9.046, 18.654], [6.416, 0.05, 14.884], [7.137, 7.429, 16.115], [6.455, 8.058, 10.353], [5.09, 0.045, 16.917], [9.813, 9.142, 19.646], [3.887, 0.303, 15.914], [1.2, 9.934, 15.193], [10.328, 10.377, 20.106], [6.358, 3.595, 16.259], [6.153, 3.641, 14.005]]}, "structure_after_r2SCAN": {"cell_angstrom": [10.5, 10.5, 29.0], "elements": "O O O O O O Si Si O Si Si O Si Si O O O Si O O O O O Si O Si O O O O O O Si O O Si Si Si O Si O O O O Si O O O Si O O Si Si Si O Si O O O Si O Si O O O Si O O O Si O O O Hf O Hf O O Hf O O O O O Hf Hf O O O O O O Hf O Hf O O O O Hf O O O O O O Hf Hf Hf Hf O O Hf O O O Hf Hf O O O Hf O O O Hf Hf Hf O Hf O O O Hf Hf O O Hf O O O O O Hf B O O O O Lu O O O O B Lu Lu B B O O O Lu O", "tags": "01001011010111000000111110000110010111011001010100001110001000111111111121122112221212221211211211112221111212112222212221212222212112111211211111111111111111111111", "positions_angstrom": [[6.141, 8.973, 7.491], [0.278, 1.991, 15.044], [9.391, 1.949, 9.251], [10.166, 5.298, 6.445], [0.734, 7.8, 10.13], [6.963, 2.756, 8.603], [8.351, 3.204, 9.335], [9.616, 7.401, 14.049], [1.742, 6.793, 5.673], [4.51, 10.402, 10.539], [8.683, 5.002, 7.051], [8.699, 0.276, 11.321], [0.471, 0.621, 14.157], [4.35, 6.968, 15.831], [5.403, 3.307, 6.645], [3.148, 7.397, 7.849], [1.824, 9.548, 8.174], [3.17, 6.574, 6.445], [3.683, 3.306, 8.623], [4.172, 9.455, 9.24], [5.774, 9.736, 11.232], [9.494, 0.124, 13.794], [10.014, 5.711, 11.002], [3.939, 2.855, 10.153], [4.565, 7.025, 10.297], [0.199, 6.823, 6.195], [8.494, 9.266, 6.767], [4.538, 7.1, 5.716], [6.724, 8.22, 5.195], [4.805, 1.471, 10.138], [1.732, 4.102, 14.603], [7.877, 6.436, 6.829], [0.592, 8.653, 8.761], [2.606, 2.482, 11.019], [10.077, 9.801, 9.244], [9.044, 0.403, 9.75], [9.967, 7.34, 11.073], [4.319, 1.706, 14.719], [7.638, 0.006, 9.005], [9.346, 4.447, 11.72], [4.116, 3.078, 15.54], [3.407, 5.007, 6.696], [8.854, 4.558, 8.624], [10.298, 7.803, 12.644], [5.357, 8.448, 6.134], [10.462, 3.485, 12.398], [4.016, 9.436, 6.476], [3.543, 1.7, 13.359], [8.147, 7.855, 5.985], [7.968, 3.675, 6.365], [6.979, 1.038, 6.658], [7.304, 10.127, 7.478], [2.574, 1.285, 12.112], [5.208, 5.578, 10.214], [7.728, 2.057, 12.875], [4.506, 4.257, 7.612], [0.11, 7.644, 7.597], [5.345, 5.358, 8.525], [5.91, 1.432, 14.624], [3.329, 9.028, 7.924], [9.567, 7.525, 5.217], [6.842, 2.643, 6.993], [8.248, 3.635, 10.858], [7.13, 10.145, 13.687], [3.168, 10.439, 11.457], [8.252, 0.533, 12.845], [4.63, 4.167, 10.824], [9.705, 8.025, 15.594], [6.552, 5.917, 11.129], [2.854, 4.158, 15.705], [8.547, 7.891, 10.593], [1.145, 0.962, 12.733], [10.565, 3.925, 23.564], [1.869, 4.314, 19.11], [0.416, 5.495, 19.935], [10.563, 10.615, 22.039], [5.314, 9.497, 21.752], [7.125, 5.696, 19.925], [5.296, 6.179, 19.111], [5.313, 6.775, 21.552], [5.314, 4.245, 21.742], [7.061, 3.926, 23.562], [7.249, 2.7, 19.503], [8.813, 9.5, 21.746], [5.183, 9.396, 19.413], [7.063, 5.364, 22.032], [10.566, 6.731, 23.504], [10.561, 1.482, 23.516], [6.582, 7.981, 19.173], [1.812, 9.495, 21.747], [10.45, 8.194, 19.859], [3.406, 5.468, 19.854], [1.812, 8.023, 23.136], [3.22, 2.714, 19.468], [5.309, 2.486, 19.187], [8.814, 4.25, 21.75], [8.007, 7.433, 13.881], [3.764, 5.474, 15.694], [8.602, 4.912, 13.094], [2.502, 9.722, 16.575], [5.321, 1.524, 21.555], [8.813, 6.778, 21.55], [3.56, 9.171, 23.566], [7.233, 5.6, 15.732], [3.109, 7.984, 15.91], [3.709, 10.716, 19.977], [10.167, 3.956, 14.295], [1.813, 2.776, 23.141], [8.462, 1.204, 19.365], [5.313, 8.024, 23.139], [5.381, 4.246, 18.243], [6.801, 10.638, 19.919], [10.566, 5.362, 22.033], [3.564, 6.729, 23.508], [1.818, 6.772, 21.55], [10.562, 9.172, 23.563], [3.563, 10.609, 22.038], [1.886, 7.445, 19.483], [7.063, 6.732, 23.507], [7.064, 9.173, 23.565], [8.814, 1.53, 21.555], [1.957, 1.05, 19.337], [1.815, 4.243, 21.746], [6.273, 10.05, 15.953], [3.565, 3.923, 23.563], [3.564, 5.361, 22.033], [8.812, 8.028, 23.134], [5.315, 2.778, 23.137], [3.566, 1.481, 23.507], [0.214, 2.444, 17.045], [1.809, 1.523, 21.558], [8.787, 6.745, 17.708], [5.256, 6.949, 17.22], [7.064, 10.616, 22.04], [10.38, 6.292, 16.641], [10.099, 4.311, 16.553], [8.83, 9.449, 18.799], [8.814, 2.777, 23.141], [1.508, 6.404, 17.824], [5.545, 1.41, 17.509], [7.068, 1.483, 23.515], [1.761, 1.092, 17.367], [3.911, 7.863, 19.563], [8.42, 7.291, 19.525], [7.409, 2.962, 13.853], [9.068, 1.566, 17.557], [0.606, 2.686, 19.109], [2.159, 3.848, 17.155], [8.242, 3.047, 14.969], [6.651, 5.839, 13.332], [5.426, 7.273, 14.669], [4.539, 9.744, 17.574], [10.39, 6.006, 14.57], [1.848, 9.26, 18.461], [6.469, 0.165, 14.735], [7.28, 7.653, 15.95], [6.465, 8.078, 10.241], [5.171, 0.219, 16.76], [10.018, 9.414, 19.408], [3.997, 0.483, 15.759], [1.3, 10.086, 15.051], [10.52, 10.656, 19.876], [6.467, 3.802, 16.13], [6.287, 3.773, 13.875]]}, "run_times": ["melt and quench of 2 cells with the learned potential PET-MAD, 64 runs (164 atoms): 3,859 to 5,714 s each on 4 vCPUs (AMD EPYC, Intel Xeon).", "r²SCAN relaxation, 127 runs (164 atoms): 118 to 786 s each on 16 vCPUs (AMD EPYC, Intel Xeon).", "HSE06 single point, 4 runs (164 atoms): 453 to 815 s each on 16 vCPUs (AMD EPYC, Intel Xeon)."]}